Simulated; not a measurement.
{"formula": "HfVNi2Cu2Al2", "space_group": "P-4m2", "property": "relaxed structure and formation energy", "method": {"name": "r²SCAN", "program": "dft", "known_error": "On magnetic metals in our tests, it missed measured formation enthalpies by 0.08 eV per atom and volumes by 2% on average. Its competing phases and elements may have used any of our builds. Put on one zero, their energies agreed within 0.13 meV per atom in nine of ten, but about one magnetic run in fifty ended in another state."}, "notes": ["A learned potential took the relaxation's first steps, and DFT finished it. No distortion of lower symmetry was looked for, except any that an order of spins or orbitals brings, so the crystal may be unstable against one.", "The values with spin–orbit coupling rest on a further run, with no atom moved and the spins started along c. All the others leave it out.", "The hull is built from a list of measured and predicted phases of these elements, in the same method. Most of those were relaxed by a learned potential and then loosely by DFT, which in a few left the potential's cell as it was.", "In our tests the cohesive energies of 22 transition metals missed by 0.4 eV per atom on average, and a compound carries its elements' errors in proportion.", "The states at the Fermi level are averaged over about 0.1 eV.", "A label such as Al1 counts that element's sites, in the structure's order.", "Our list of phases has no other structure of this formula, so none was compared."], "caution": "Some of these results are doubtful; see the notes after them.", "structure": {"cell": {"a": 4.195, "c": 6.009}, "sites": [["Hf", "1a", 0, 0, 0], ["V", "1c", 0.5, 0.5, 0.5], ["Ni", "2g", 0, 0.5, 0.2705], ["Cu", "2g", 0, 0.5, 0.7301], ["Al", "1b", 0.5, 0.5, 0], ["Al", "1d", 0, 0, 0.5]], "relaxed_in": "r²SCAN", "before_relaxation": {"source": "a calculated one from the Open Quantum Materials Database", "space_group": "P-4m2", "cell": {"a": 4.224, "c": 6.036}, "sites": [["Hf", "1a", 0, 0, 0], ["V", "1c", 0.5, 0.5, 0.5], ["Ni", "2g", 0, 0.5, 0.2698], ["Cu", "2g", 0, 0.5, 0.7309], ["Al", "1b", 0.5, 0.5, 0], ["Al", "1d", 0, 0, 0.5]]}}, "values": {"formation_energy_eV_per_atom": -0.379, "energy_above_hull_meV_per_atom": 67, "cohesive_energy_eV_per_atom": 4.79, "band_gap_eV": 0.0, "states_at_fermi_level_per_eV_per_atom": 0.29, "unenhanced_sommerfeld_coefficient_mJ_per_K2_per_mol_of_atoms": 0.69, "density_g_per_cm3": 8.29, "volume_Å3_per_atom": 13.22, "magnetic_order": "antiferromagnetic", "kind_of_order_is_decided_in_this_method": false, "net_moment_μB_per_formula_unit": 0.0, "formation_energy_with_spin_orbit_eV_per_atom": -0.38, "band_gap_with_spin_orbit_eV": 0.0, "states_at_fermi_level_with_spin_orbit_per_eV_per_atom": 0.29, "dimensions_of_bonding": 3, "is_polar": false, "nearest_neighbours_Å": {"Cu–Al": 2.51, "Ni–Al": 2.51, "V–Cu": 2.51, "V–Ni": 2.51, "Hf–Cu": 2.65}, "neighbours": {"Hf": "4 Cu at 2.65 Å, 4 Ni at 2.65 Å and 6 Al (4 at 2.97 and 2 at 3.00 Å)", "V": "4 Ni at 2.51 Å, 4 Cu at 2.51 Å and 6 Al (4 at 2.97 and 2 at 3.00 Å)", "Ni": "2 V at 2.51 Å, 4 Al (2 at 2.51 and 2 at 2.65 Å), 2 Hf at 2.65 Å and 5 Cu (1 at 2.76 and 4 at 2.97 Å)", "Cu": "2 V at 2.51 Å, 4 Al (2 at 2.51 and 2 at 2.65 Å), 2 Hf at 2.65 Å and 5 Ni (1 at 2.76 and 4 at 2.97 Å)", "Al1": "4 Cu at 2.65 Å, 4 Ni at 2.65 Å, 4 Hf at 2.97 Å and 2 V at 3.00 Å", "Al2": "4 Ni at 2.51 Å, 4 Cu at 2.51 Å, 4 V at 2.97 Å and 2 Hf at 3.00 Å"}, "lowest_mixture_of_other_formulas": [{"formula": "Hf2Ni3CuAl2", "space_group": "P3m1", "share_of_atoms": 0.333, "formation_energy_eV_per_atom": -0.591, "structure_is_from": "OQMD"}, {"formula": "NiAl", "space_group": "Pm-3m", "share_of_atoms": 0.25, "formation_energy_eV_per_atom": -0.676, "structure_is_from": "the Materials Project"}, {"formula": "HfCu5", "space_group": "F-43m", "share_of_atoms": 0.25, "formation_energy_eV_per_atom": -0.133, "structure_is_by_analogy": true}, {"formula": "V3Al", "space_group": "Fm-3m", "share_of_atoms": 0.167, "formation_energy_eV_per_atom": -0.278, "structure_is_from": "our own calculations"}], "energy_above_that_mixture_meV_per_atom": 67}, "notes_on_the_results": {"notes": ["The formation energy is relative to hcp Hf, bcc V, ferromagnetic fcc Ni, fcc Cu and fcc Al.", "The magnetic order is undecided, since the lowest states are too close to rank with confidence. Only some starts reach its moments, and DFT often gives such a metal moments that the real one lacks, so this one's may not be real.", "Its electrons could fill whole bands, but these overlap the next by at least 0.70 eV."]}, "run_times": {"relaxation_and_ground_state": ["The learned potential PET-OMat, first guess at the structure, which DFT may not use (8 atoms): 10 s on 4 vCPUs (AMD EPYC).", "r²SCAN single point, 13 runs: from 8 s (8 atoms, 288 k-points, light settings) to 44 s (16 atoms, 144 k-points, spin-polarised, light settings) on 4 vCPUs (AMD EPYC), summing to 4.1 min.", "r²SCAN single point, 3 runs (16 atoms, spin-polarised): from 20 s (150 k-points, light settings) to 58 s (432 k-points) on 16 vCPUs (AMD EPYC), summing to 1.7 min.", "r²SCAN relaxation, 2 runs (8 atoms): 20 s (384 k-points, 4 steps) and 26 s (392 k-points, 5 steps) on 4 vCPUs (AMD EPYC).", "r²SCAN relaxation, 3 runs (4 steps): from 11 s (8 atoms, 810 k-points) to 78 s (16 atoms, 432 k-points, spin-polarised) on 16 vCPUs (AMD EPYC), summing to 1.7 min.", "r²SCAN single point with band energies (16 atoms, 432 k-points, bands at 188 k-points, spin-polarised): 1.8 min on 16 vCPUs (AMD EPYC).", "r²SCAN single point with density of states (16 atoms, 96 k-points, 768-point k-mesh for the density of states, spin-polarised): 37 s on 16 vCPUs (AMD EPYC).", "r²SCAN+SOC single point with density of states (16 atoms, 96 k-points, 768-point k-mesh for the density of states): 76 s on 16 vCPUs (AMD EPYC).", "Together these used 2.2 vCPU-hours."]}}